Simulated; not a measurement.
{"what": "the Nb 3d and O 1s XPS lines at a defect", "defect": "Nb in place of Hf", "place": "2.9 Å from the electrode's outer plane at interface 1", "stack": "monoclinic HfO₂(010) between TiN(001) electrodes with 3.7 more O per nm²", "series": ["XPS lines: Impurities in place of the oxide's cation at interface 1, in a stack of monoclinic HfO₂(010) between TiN(001) electrodes with 3.7 more O per nm², by the element", "XPS lines: Nb in place of the oxide's cation at the interface, for monoclinic HfO₂ between electrodes, by the electrode"], "model": "The clean cell has 296 atoms and an area of 107 Å², with sides of 10.6 and 10.7 Å. It repeats the electrode and the oxide with no vacuum, so it's a shorted capacitor with two interfaces, whose outer planes of metal are 21.8 Å apart. The electrode is 5 atomic planes of rock-salt TiN(001). It's strained by +2.5% and −3.0% in the plane, to fit the oxide, which has r²SCAN's lattice. The oxide has 4 O atoms beyond its formula for each interface. From interface 1 to 2, its planes of 8 cations have 12, 16, 16, 16, 16, 16, 16 and 12 O atoms before, between and after them. The learned potential PET-MAD annealed its faces from 2200 K, with springs that kept the electrode whole and the layers from mixing. r²SCAN took the lowest of 3 such stacks, tried 14 local disturbances on it (none of the last round lowered it by over 0.06 eV), and relaxed its atoms and period. It is one model, and a real interface has many structures. ", "method": "XPS binding energies by ΔSCF in VASP 6.6.1, with plane waves to 420 eV and PAW potentials, in the meta-GGA r²SCAN, the meta-GGA LAK and the GGA PBEsol, each self-consistent. A binding energy is the total energy with one core electron taken from one atom, less the ground state's, with the atoms held. The valence electrons relax about the hole. The hole is spherical and has no spin, and the other core electrons are frozen, so there are no multiplets, spin–orbit splittings, satellites or widths. The structures were relaxed beforehand in our DFT code's r²SCAN. The runs have the one k-point (¼, ¼, 0), 0.2 eV of Gaussian smearing and no spin. The electron goes to the Fermi level, so the cell stays neutral. The hole's periodic images are removed by this study's own model of a Gaussian charge between grounded plates, with the oxide's calculated optical permittivity. The metal's electrons screen the hole, partly on its own atom, whose gain is counted in the bands within about 1 eV of the Fermi level. Holes are made only in the metal and within about 5.5 Å of it, since in so small a cell a further one and its images can pull the oxide's conduction band down to the Fermi level. The defect has the lowest form that a search found near its site, from starts that were built by rule or proposed by learned potentials. It's named as it was built, and its bonds show what it became. Only a few of the added and near atoms have a hole. Most near ones were picked for a bond to an added atom or for the largest change of their potential in our DFT code, so they aren't typical. The Fermi level sets its charge. Its own images are removed by that model too, with the static permittivity and a charge that is fitted to the far atoms' levels. The PAW files are Hf_sv_GW, N, Nb_sv, O and Ti_sv. Where mixing didn't settle, a run went on by direct minimisation, and any error from FEXCP is that first try's.", "known_errors": "Against measurements, this study's HSE06 values (r²SCAN's at metals) were off on average by 0.32 eV (28.4%) in 55 shifts of atoms at interfaces or defects (with the right sign in 50 of the 51 of 0.3 eV or more), 0.33 eV (12.1%) in 16 shifts between layers (with the right sign in 16 of the 16 of 0.3 eV or more) and 0.42 eV (42% of a typical shift of 1 eV) in 38 lines counted from another element's or from a metal's Fermi level. Our marks are 25% with nine right signs in ten for each of the first two groups, and 0.5 eV for the third. By those, the first misses. Without GeO₂'s values, whose miss led us to change Ge's PAW file, the first group was 0.29 eV (26.6%) off, and the first misses. 49 more measured values have no calculated one. A measured peak's assignment to a bonding is itself often inferred, and some were measured on another shell, as Ga's and Ge's 3d. Of the shifts in the first two groups, O's 12 were 0.50 eV (32.1%) off. As a test of the frozen core, HSE06's shifts between gas molecules were set against all-electron ΔSCF in PySCF: Nb 3d wasn't tested; O 1s was, on average over 15 shifts, 0.02 eV (1%) off. The oxide's binding energies include this model's interface dipole, and are probably too high: against 18 measurements, such stacks' barriers for electrons in our DFT code's HSE06 were 0.8 eV off on average (25%) with oxidised interfaces and 1.3 eV (42%) with stoichiometric ones, mostly too low. In r²SCAN, in two stacks on Ru, a 4 × 4 mesh of k-points lowered the metal's line by 0.12 to 0.13 eV, which can be most of a metal atom's shift, and six of the oxide's by up to 0.06 eV (6% of a shift of 1 eV). In four stacks, twice the area moved eight of the oxide's lines by −0.07 to +0.12 eV. It raised most those whose hole draws part of an electron into the oxide, as happens where the barrier is low. ", "notes": ["A hole within 3.5 Å of the metal can take much of an electron from it. Its value is then that of this well-screened state, which lies up to about 1 eV under the poorly screened one, may hold only part of the line's intensity, and doesn't count in a mean line. That is so in r²SCAN, LAK and PBEsol for Nb297 with the defect."], "conventions": "A shift is positive where the binding energy is higher, and counts from a layer's mean line in the clean stack: O 1s from that of the monoclinic HfO₂(010). A mean line is that of the layer's regular inner atoms, with their mean initial state and the mean screening of up to three of them. In the oxide they are those 3 to 5.5 Å from the metal, which screens them more than it would a thick film, and so unevenly that this zero is uncertain by a few tenths of an eV. A shift's initial-state part is that of the core's Kohn–Sham level in the ground state, and its final-state part is the rest, which comes from how the hole is screened. Each binding energy is calculated as a difference from the same line in a gas, and put on an absolute scale by the measured O 1s at 539.9 eV in H₂O (as given in Huang, J. Chem. Theory Comput., 20, 7990, 2024). A shift uses no measured value. Bader charges are our DFT code's, in r²SCAN, without the hole. Atoms keep their numbers in the clean stack. A depth counts from the plane that divides two layers, which an interface's own atoms can lie on either side of. Added atoms follow the last. A change is an atom's binding energy with the defect, less its own in the clean stack. Places in Å count from the defect's centre, with z across the layers.", "mean_lines_of_the_clean_stack": [{"line": "O 1s", "layer": "monoclinic HfO₂(010)", "inner_atoms": 32, "of_which_a_hole_counts_in_the_mean": 3, "shift_eV": "the zero", "O 1s binding energy from the Fermi level, eV": {"r²SCAN": 530.87, "LAK": 530.89, "PBEsol": 530.91}, "standard_deviation_of_their_initial_state_shifts_in_PBEsol_eV": 0.19, "part of the line that is screening by the other layers, in the continuum model, eV": -0.27}], "the_same_atoms_in_the_clean_stack": [{"atom": "O121", "place": "1.9 Å into the monoclinic HfO₂(010) from the electrode's outer plane at interface 1", "bonds_angstrom": {"Ti104": 1.817, "Hf131": 1.95}, "bond_angles_degrees": [119], "bader_charge": -1.2, "O 1s shift, eV": {"r²SCAN": -0.9, "LAK": -0.89, "PBEsol": -0.89}, "parts_of_PBEsol's_shift_eV": {"initial_state": -0.22, "final_state": -0.67}, "O 1s binding energy from the Fermi level, eV": {"r²SCAN": 529.97, "LAK": 530.0, "PBEsol": 530.02}, "its_gain_of_electrons_with_the_hole_in_r²SCAN": 0.0}, {"atom": "O139", "place": "4.3 Å into the monoclinic HfO₂(010) from the electrode's outer plane at interface 1", "bonds_angstrom": {"Hf155": 2.002, "Hf131": 2.008, "Hf135": 2.18}, "bond_angles_degrees": [103, 107, 144], "bader_charge": -1.32, "O 1s shift, eV": {"r²SCAN": -0.31, "LAK": -0.31, "PBEsol": -0.29}, "parts_of_PBEsol's_shift_eV": {"initial_state": -0.33, "final_state": 0.04}, "O 1s binding energy from the Fermi level, eV": {"r²SCAN": 530.57, "LAK": 530.58, "PBEsol": 530.62}, "its_gain_of_electrons_with_the_hole_in_r²SCAN": 0.0}], "with_the_defect": [{"place": "2.9 Å into the monoclinic HfO₂(010) from the electrode's outer plane at interface 1", "new_bonds_angstrom": {"O121–Nb297": 1.8, "O126–Nb297": 2.0, "O127–Nb297": 2.08, "O139–Nb297": 1.94, "O143–Nb297": 2.17, "O147–Nb297": 2.21}, "broken_bonds_angstrom": {"Hf130–O149": 3.09}, "atoms_with_a_hole": [{"atom": "Nb297", "which": "added", "place": "2.9 Å into the monoclinic HfO₂(010) from the electrode's outer plane at interface 1", "bonds_angstrom": {"O121": 1.804, "O139": 1.937, "O126": 1.998, "O127": 2.084, "O143": 2.172, "O147": 2.206}, "bader_charge": 2.84, "Nb 3d binding energy from the Fermi level, less that of gaseous NbF₅ from the vacuum, eV": {"r²SCAN": -11.22, "LAK": -11.23, "PBEsol": -10.95}, "its_gain_of_electrons_with_the_hole_in_r²SCAN": 0.89}, {"atom": "O121", "which": "bonded to the added Nb", "place": "1.9 Å into the monoclinic HfO₂(010) from the electrode's outer plane at interface 1", "bonds_angstrom": {"Nb297": 1.804, "Ti104": 1.974}, "bond_angles_degrees": [122], "bader_charge": -1.11, "O 1s shift, eV": {"r²SCAN": -0.43, "LAK": -0.4, "PBEsol": -0.43}, "parts_of_PBEsol's_shift_eV": {"initial_state": 0.34, "final_state": -0.77}, "O 1s binding energy from the Fermi level, eV": {"r²SCAN": 530.45, "LAK": 530.49, "PBEsol": 530.47}, "its_gain_of_electrons_with_the_hole_in_r²SCAN": 0.01, "change_eV": {"r²SCAN": 0.47, "LAK": 0.49, "PBEsol": 0.45}, "parts_of_PBEsol's_change_eV": {"initial_state": 0.56, "final_state": -0.11}}, {"atom": "O139", "which": "bonded to the added Nb", "place": "4.3 Å into the monoclinic HfO₂(010) from the electrode's outer plane at interface 1", "bonds_angstrom": {"Nb297": 1.937, "Hf155": 2.048, "Hf135": 2.242}, "bond_angles_degrees": [103, 105, 145], "bader_charge": -1.27, "O 1s shift, eV": {"r²SCAN": -0.31, "LAK": -0.36, "PBEsol": -0.28}, "parts_of_PBEsol's_shift_eV": {"initial_state": 0.07, "final_state": -0.35}, "O 1s binding energy from the Fermi level, eV": {"r²SCAN": 530.56, "LAK": 530.53, "PBEsol": 530.62}, "its_gain_of_electrons_with_the_hole_in_r²SCAN": 0.01, "change_eV": {"r²SCAN": -0.01, "LAK": -0.05, "PBEsol": 0.0}, "parts_of_PBEsol's_change_eV": {"initial_state": 0.4, "final_state": -0.4}}], "near_atoms_angstrom": {"Nb297": [0.0, 0.0, 0.0], "O121": [1.46, -0.38, -0.99], "O139": [-0.08, -1.43, 1.31], "O126": [-0.67, 1.65, -0.9], "O127": [-1.04, -1.52, -0.97], "O143": [1.37, 1.12, 1.26], "O147": [-1.28, 1.0, 1.49], "N98": [-0.75, -0.03, -3.09], "Hf135": [-1.69, -2.76, 0.51], "Ti104": [1.4, -0.49, -2.96], "O122": [-3.16, 0.53, -0.86], "Hf134": [-2.43, 2.39, 0.17], "O151": [2.63, -1.42, 1.72], "Hf153": [0.19, 2.4, 2.56], "O152": [-2.64, -1.54, 1.74], "Ti115": [-0.46, 1.96, -2.95], "Ti105": [-1.02, -2.04, -2.94]}, "PBEsol's initial-state changes of the near atoms' lines, with no hole, eV": {"O121 1s": 0.56, "O139 1s": 0.4, "O126 1s": 0.31, "O127 1s": 0.19, "O143 1s": 0.05, "O147 1s": 0.02, "N98 1s": -0.06, "Hf135 4f": 0.13, "Ti104 2p": -0.03, "O122 1s": -0.06, "Hf134 4f": 0.07, "O151 1s": 0.04, "Hf153 4f": -0.02, "O152 1s": 0.06, "Ti115 2p": -0.17, "Ti105 2p": -0.08}}], "agreement_of_the_functionals_on_the_changes": {"margin": 0.1, "all methods": {"on_each_atom's_sign": {"agree": 1, "disagree": 0, "too_close_to_tell": 1}, "on_each_pair's_order": {"agree": 1, "disagree": 0}}, "LAK against r²SCAN": {"on_each_atom's_sign": {"agree": 1, "disagree": 0, "too_close_to_tell": 1}, "on_each_pair's_order": {"agree": 1, "disagree": 0}, "mean_difference": -0.01, "mean_absolute_difference_as_percent_of_the_mean_size": 12.5, "mean_absolute_difference_in_changes_between_atoms_as_percent_of_their_mean_size": 12.5}, "PBEsol against r²SCAN": {"on_each_atom's_sign": {"agree": 1, "disagree": 0, "too_close_to_tell": 1}, "on_each_pair's_order": {"agree": 1, "disagree": 0}, "mean_difference": -0.005, "mean_absolute_difference_as_percent_of_the_mean_size": 6.2, "mean_absolute_difference_in_changes_between_atoms_as_percent_of_their_mean_size": 6.2}}, "median minutes for one hole on 32 CPUs, with each functional starting from the last one's orbitals": {"PBEsol": 14.0, "r²SCAN": 11.0, "LAK": 16.6}, "run_times": ["single points of the ground state in VASP, in PBEsol, then r²SCAN, then LAK, 2 runs (296 atoms): 2,632 to 3,055 s each on 32 vCPUs (AMD EPYC, Intel Xeon).", "single points with a core hole in VASP, in PBEsol, then r²SCAN, then LAK, 7 runs (296 atoms): 1,651 to 3,829 s each on 32 vCPUs (AMD EPYC, Intel Xeon)."]}